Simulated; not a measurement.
{"series": "Ions by the loss of X from LaCl2X, in the gas", "what_changes": "the ligand X", "about": "These values are gathered from the members' own records, and the series may have further members that aren't given here. A pair of members is compared in the methods that have both. The methods disagree on it if two put it in opposite orders, each by more than any stated margin, and it's otherwise too close to tell if one is within that margin. Signs are counted likewise. A percentage is null where the mean size is within the margin. Agreement between methods doesn't show that they're right.", "quantities": [{"quantity": "the threshold at 0 K of dissociative attachment, with the electron on what is lost, in eV", "methods_and_checks": ["A threshold is the least energy that an electron has to bring for the parts at rest, with no barrier or resonance calculated, and a negative one means that the step gives out energy. Single points in PySCF, in a triple-zeta basis with diffuse functions (quadruple zeta for CCSD(T)), on ωB97X-D3(BJ) structures, with a shared spin–orbit shift and, unless the value is vertical, zero-point energy. A member may never have been made. Each ion has the lowest form that any start reached. Other isomers weren't searched for, and may lie lower. Thresholds of attachment aren't checked against measurements."], "members": [{"member": "e⁻ + LaHCl2 → LaCl2 + H⁻ (X = H)", "ωB97M-V": 2.24, "PBE0-D3(BJ)": 2.19, "r²SCAN-D4": 2.12, "B2GP-PLYP-D3(BJ)": 2.22, "CCSD(T)": 2.18}, {"member": "e⁻ + LaMeCl2 → LaCl2 + CH3⁻ (X = Me)", "ωB97M-V": 2.82, "PBE0-D3(BJ)": 2.78, "r²SCAN-D4": 2.69, "B2GP-PLYP-D3(BJ)": 2.7, "CCSD(T)": 2.71}, {"member": "e⁻ + LaEtCl2 → LaCl2 + C2H5⁻ (X = Et)", "note": "LaEtCl2 has 1 further La–C contact at a bonding distance (2.87 Å) and 1 further La–H contact at a bonding distance (2.43 Å).", "ωB97M-V": 3.05, "PBE0-D3(BJ)": 3.03, "r²SCAN-D4": 2.94, "B2GP-PLYP-D3(BJ)": 2.99, "CCSD(T)": 2.96}, {"member": "e⁻ + La(tBu)Cl2 → LaCl2 + tBu⁻ (X = tBu, tert-butyl)", "note": "La(tBu)Cl2 has 2 further La–C contacts at a bonding distance (2.92, 2.93 Å) and 2 further La–H contacts at a bonding distance (2.64 Å).", "ωB97M-V": 2.72, "PBE0-D3(BJ)": 2.63, "r²SCAN-D4": 2.49, "B2GP-PLYP-D3(BJ)": 2.66, "CCSD(T)": 2.61}, {"member": "e⁻ + La(vinyl)Cl2 → LaCl2 + C2H3⁻ (X = vinyl, vinyl)", "note": "La(vinyl)Cl2 has 1 further La–C contact at a bonding distance (2.80 Å) and 1 further La–H contact at a bonding distance (2.48 Å).", "ωB97M-V": 2.85, "PBE0-D3(BJ)": 2.8, "r²SCAN-D4": 2.74, "B2GP-PLYP-D3(BJ)": 2.8, "CCSD(T)": 2.78}, {"member": "e⁻ + LaPhCl2 → LaCl2 + Ph⁻ (X = Ph)", "note": "LaPhCl2 has 1 further La–C contact at a bonding distance (2.85 Å) and 1 further La–H contact at a bonding distance (2.55 Å).", "ωB97M-V": 2.36, "PBE0-D3(BJ)": 2.35, "r²SCAN-D4": 2.28, "B2GP-PLYP-D3(BJ)": 2.36, "CCSD(T)": 2.33}, {"member": "e⁻ + La(SiH3)Cl2 → LaCl2 + SiH3⁻ (X = SiH3, silyl)", "ωB97M-V": 1.0, "PBE0-D3(BJ)": 1.0, "r²SCAN-D4": 0.92, "B2GP-PLYP-D3(BJ)": 1.07, "CCSD(T)": 0.99}, {"member": "e⁻ + La(SiMe3)Cl2 → LaCl2 + SiMe3⁻ (X = SiMe3, trimethylsilyl)", "note": "La(SiMe3)Cl2 has 1 further La–C contact at a bonding distance (2.73 Å) and 2 further La–H contacts at a bonding distance (2.71 Å).", "ωB97M-V": 1.54, "PBE0-D3(BJ)": 1.54, "r²SCAN-D4": 1.45, "B2GP-PLYP-D3(BJ)": 1.59, "CCSD(T)": 1.47}, {"member": "e⁻ + LaFCl2 → LaCl2 + F⁻ (X = F)", "ωB97M-V": 3.54, "PBE0-D3(BJ)": 3.4, "r²SCAN-D4": 3.44, "B2GP-PLYP-D3(BJ)": 3.31, "CCSD(T)": 3.46}, {"member": "e⁻ + LaCl3 → LaCl2 + Cl⁻ (X = Cl)", "ωB97M-V": 1.81, "PBE0-D3(BJ)": 1.71, "r²SCAN-D4": 1.69, "B2GP-PLYP-D3(BJ)": 1.72, "CCSD(T)": 1.75}, {"member": "e⁻ + LaCl2Br → LaCl2 + Br⁻ (X = Br)", "ωB97M-V": 1.45, "PBE0-D3(BJ)": 1.36, "r²SCAN-D4": 1.33, "B2GP-PLYP-D3(BJ)": 1.42, "CCSD(T)": 1.38}, {"member": "e⁻ + LaCl2I → LaCl2 + I⁻ (X = I)", "ωB97M-V": 0.94, "PBE0-D3(BJ)": 0.87, "r²SCAN-D4": 0.81, "B2GP-PLYP-D3(BJ)": 1.0, "CCSD(T)": 0.87}, {"member": "e⁻ + LaCl2(NCO) → LaCl2 + NCO⁻ (X = NCO, isocyanato)", "ωB97M-V": 1.82, "PBE0-D3(BJ)": 1.75, "r²SCAN-D4": 1.73, "B2GP-PLYP-D3(BJ)": 1.71, "CCSD(T)": 1.69}, {"member": "e⁻ + LaCl2(NHMe) → LaCl2 + NHMe⁻ (X = NHMe, methylamido)", "ωB97M-V": 3.61, "PBE0-D3(BJ)": 3.52, "r²SCAN-D4": 3.44, "B2GP-PLYP-D3(BJ)": 3.53, "CCSD(T)": 3.54}, {"member": "e⁻ + LaCl2(NHtBu) → LaCl2 + NHtBu⁻ (X = NHtBu, tert-butylamido)", "note": "LaCl2(NHtBu) has 1 further La–C contact at a bonding distance (3.23 Å).", "ωB97M-V": 3.36, "PBE0-D3(BJ)": 3.27, "r²SCAN-D4": 3.14, "B2GP-PLYP-D3(BJ)": 3.29, "CCSD(T)": 3.27}, {"member": "e⁻ + LaCl2(NMe2) → LaCl2 + NMe2⁻ (X = NMe2, dimethylamido)", "ωB97M-V": 3.31, "PBE0-D3(BJ)": 3.2, "r²SCAN-D4": 3.08, "B2GP-PLYP-D3(BJ)": 3.26, "CCSD(T)": 3.3}, {"member": "e⁻ + LaCl2(NEtMe) → LaCl2 + NEtMe⁻ (X = NEtMe, ethylmethylamido)", "ωB97M-V": 3.27, "PBE0-D3(BJ)": 3.16, "r²SCAN-D4": 3.04, "B2GP-PLYP-D3(BJ)": 3.23, "CCSD(T)": 3.25}, {"member": "e⁻ + LaCl2(NEt2) → LaCl2 + NEt2⁻ (X = NEt2, diethylamido)", "ωB97M-V": 3.13, "PBE0-D3(BJ)": 3.02, "r²SCAN-D4": 2.88, "B2GP-PLYP-D3(BJ)": 3.1, "CCSD(T)": 3.11}, {"member": "e⁻ + LaCl2(NiPr2) → LaCl2 + NiPr2⁻ (X = NiPr2, diisopropylamido)", "note": "LaCl2(NiPr2) has 2 further La–C contacts at a bonding distance (3.07 Å).", "ωB97M-V": 3.15, "PBE0-D3(BJ)": 3.02, "r²SCAN-D4": 2.87, "B2GP-PLYP-D3(BJ)": 3.14}, {"member": "e⁻ + LaCl2(OMe) → LaCl2 + OCH3⁻ (X = OMe, methoxo)", "ωB97M-V": 3.57, "PBE0-D3(BJ)": 3.4, "r²SCAN-D4": 3.35, "B2GP-PLYP-D3(BJ)": 3.45, "CCSD(T)": 3.54}, {"member": "e⁻ + LaCl2(OEt) → LaCl2 + OEt⁻ (X = OEt, ethoxo)", "ωB97M-V": 3.47, "PBE0-D3(BJ)": 3.3, "r²SCAN-D4": 3.22, "B2GP-PLYP-D3(BJ)": 3.35, "CCSD(T)": 3.43}, {"member": "e⁻ + LaCl2(OiPr) → LaCl2 + OiPr⁻ (X = OiPr, isopropoxo)", "ωB97M-V": 3.39, "PBE0-D3(BJ)": 3.23, "r²SCAN-D4": 3.15, "B2GP-PLYP-D3(BJ)": 3.27, "CCSD(T)": 3.35}, {"member": "e⁻ + LaCl2(OtBu) → LaCl2 + OtBu⁻ (X = OtBu, tert-butoxo)", "ωB97M-V": 3.39, "PBE0-D3(BJ)": 3.24, "r²SCAN-D4": 3.15, "B2GP-PLYP-D3(BJ)": 3.29, "CCSD(T)": 3.34}, {"member": "e⁻ + LaCl2(OSiMe3) → LaCl2 + OSiMe3⁻ (X = OSiMe3, trimethylsiloxo)", "ωB97M-V": 2.92, "PBE0-D3(BJ)": 2.83, "r²SCAN-D4": 2.74, "B2GP-PLYP-D3(BJ)": 2.82, "CCSD(T)": 2.82}, {"member": "e⁻ + LaCl2(SH) → LaCl2 + SH⁻ (X = SH, sulfanyl)", "ωB97M-V": 1.79, "PBE0-D3(BJ)": 1.74, "r²SCAN-D4": 1.69, "B2GP-PLYP-D3(BJ)": 1.76, "CCSD(T)": 1.72}, {"member": "e⁻ + LaCl2(SMe) → LaCl2 + SMe⁻ (X = SMe, methanethiolato)", "note": "LaCl2(SMe) has 1 further La–H contact at a bonding distance (2.73 Å).", "ωB97M-V": 2.0, "PBE0-D3(BJ)": 1.97, "r²SCAN-D4": 1.92, "B2GP-PLYP-D3(BJ)": 2.0, "CCSD(T)": 1.93}], "agreement": {"margin": 0.05, "all methods": {"on_each_member's_sign": {"agree": 26, "disagree": 0}, "on_each_pair's_order": {"agree": 297, "disagree": 3, "too_close_to_tell": 25}}, "PBE0-D3(BJ) against ωB97M-V": {"on_each_member's_sign": {"agree": 26, "disagree": 0}, "on_each_pair's_order": {"agree": 306, "disagree": 0, "too_close_to_tell": 19}, "mean_difference": -0.0842, "mean_absolute_difference_as_percent_of_the_mean_size": 3.2, "mean_absolute_difference_in_changes_between_members_as_percent_of_their_mean_size": 6.2}, "r²SCAN-D4 against ωB97M-V": {"on_each_member's_sign": {"agree": 26, "disagree": 0}, "on_each_pair's_order": {"agree": 308, "disagree": 2, "too_close_to_tell": 15}, "mean_difference": -0.162, "mean_absolute_difference_as_percent_of_the_mean_size": 6.1, "mean_absolute_difference_in_changes_between_members_as_percent_of_their_mean_size": 8.1}, "B2GP-PLYP-D3(BJ) against ωB97M-V": {"on_each_member's_sign": {"agree": 26, "disagree": 0}, "on_each_pair's_order": {"agree": 303, "disagree": 0, "too_close_to_tell": 22}, "mean_difference": -0.0562, "mean_absolute_difference_as_percent_of_the_mean_size": 2.7, "mean_absolute_difference_in_changes_between_members_as_percent_of_their_mean_size": 7.7}, "CCSD(T) against ωB97M-V": {"on_each_member's_sign": {"agree": 25, "disagree": 0}, "on_each_pair's_order": {"agree": 284, "disagree": 0, "too_close_to_tell": 16}, "mean_difference": -0.0628, "mean_absolute_difference_as_percent_of_the_mean_size": 2.4, "mean_absolute_difference_in_changes_between_members_as_percent_of_their_mean_size": 3.8}}}, {"quantity": "the threshold at 0 K of dissociative ionisation, in eV", "methods_and_checks": ["A threshold is the least energy that an electron has to bring for the parts at rest, with no barrier or resonance calculated, and a negative one means that the step gives out energy. Single points in PySCF, in a triple-zeta basis with diffuse functions (quadruple zeta for CCSD(T)), on ωB97X-D3(BJ) structures, with a shared spin–orbit shift and, unless the value is vertical, zero-point energy. A member may never have been made. Each ion has the lowest form that any start reached. Other isomers weren't searched for, and may lie lower. The check that follows covers only the members that are marked as within it. On 16 measured thresholds of dissociative ionisation (of halomethanes, three hydrides and three carbonyls), ωB97M-V is off by a mean of 0.25 eV (2.1%), which passes the limit of 3% that was set beforehand, as do its trends."], "members": [{"member": "e⁻ + LaHCl2 → LaCl2⁺ + H + 2 e⁻ (X = H)", "ωB97M-V": 8.86, "PBE0-D3(BJ)": 8.71, "r²SCAN-D4": 8.73, "B2GP-PLYP-D3(BJ)": 8.68, "CCSD(T)": 8.84}, {"member": "e⁻ + LaMeCl2 → LaCl2⁺ + CH3 + 2 e⁻ (X = Me)", "ωB97M-V": 8.72, "PBE0-D3(BJ)": 8.64, "r²SCAN-D4": 8.5, "B2GP-PLYP-D3(BJ)": 8.61, "CCSD(T)": 8.7}, {"member": "e⁻ + LaEtCl2 → LaCl2⁺ + C2H5 + 2 e⁻ (X = Et)", "note": "LaEtCl2 has 1 further La–C contact at a bonding distance (2.87 Å) and 1 further La–H contact at a bonding distance (2.43 Å).", "ωB97M-V": 8.67, "PBE0-D3(BJ)": 8.57, "r²SCAN-D4": 8.43, "B2GP-PLYP-D3(BJ)": 8.61, "CCSD(T)": 8.67}, {"member": "e⁻ + La(tBu)Cl2 → LaCl2⁺ + tBu + 2 e⁻ (X = tBu, tert-butyl)", "note": "La(tBu)Cl2 has 2 further La–C contacts at a bonding distance (2.92, 2.93 Å) and 2 further La–H contacts at a bonding distance (2.64 Å).", "ωB97M-V": 8.44, "PBE0-D3(BJ)": 8.33, "r²SCAN-D4": 8.2, "B2GP-PLYP-D3(BJ)": 8.48, "CCSD(T)": 8.53}, {"member": "e⁻ + La(vinyl)Cl2 → LaCl2⁺ + C2H3 + 2 e⁻ (X = vinyl, vinyl)", "note": "La(vinyl)Cl2 has 1 further La–C contact at a bonding distance (2.80 Å) and 1 further La–H contact at a bonding distance (2.48 Å).", "ωB97M-V": 9.4, "PBE0-D3(BJ)": 9.26, "r²SCAN-D4": 9.13, "B2GP-PLYP-D3(BJ)": 9.36, "CCSD(T)": 9.38}, {"member": "e⁻ + LaPhCl2 → LaCl2⁺ + Ph + 2 e⁻ (X = Ph)", "note": "LaPhCl2 has 1 further La–C contact at a bonding distance (2.85 Å) and 1 further La–H contact at a bonding distance (2.55 Å).", "ωB97M-V": 9.34, "PBE0-D3(BJ)": 9.2, "r²SCAN-D4": 9.07, "B2GP-PLYP-D3(BJ)": 9.38, "CCSD(T)": 9.39}, {"member": "e⁻ + La(SiH3)Cl2 → LaCl2⁺ + SiH3 + 2 e⁻ (X = SiH3, silyl)", "ωB97M-V": 8.31, "PBE0-D3(BJ)": 8.26, "r²SCAN-D4": 8.12, "B2GP-PLYP-D3(BJ)": 8.27, "CCSD(T)": 8.3}, {"member": "e⁻ + La(SiMe3)Cl2 → LaCl2⁺ + SiMe3 + 2 e⁻ (X = SiMe3, trimethylsilyl)", "note": "La(SiMe3)Cl2 has 1 further La–C contact at a bonding distance (2.73 Å) and 2 further La–H contacts at a bonding distance (2.71 Å).", "ωB97M-V": 8.32, "PBE0-D3(BJ)": 8.19, "r²SCAN-D4": 8.07, "B2GP-PLYP-D3(BJ)": 8.32, "CCSD(T)": 8.32}, {"member": "e⁻ + LaFCl2 → LaCl2⁺ + F + 2 e⁻ (X = F)", "ωB97M-V": 12.73, "PBE0-D3(BJ)": 12.56, "r²SCAN-D4": 12.66, "B2GP-PLYP-D3(BJ)": 12.62, "CCSD(T)": 12.74}, {"member": "e⁻ + LaCl3 → LaCl2⁺ + Cl + 2 e⁻ (X = Cl)", "ωB97M-V": 11.25, "PBE0-D3(BJ)": 11.17, "r²SCAN-D4": 11.19, "B2GP-PLYP-D3(BJ)": 11.19, "CCSD(T)": 11.21}, {"member": "e⁻ + LaCl2Br → LaCl2⁺ + Br + 2 e⁻ (X = Br)", "ωB97M-V": 10.54, "PBE0-D3(BJ)": 10.56, "r²SCAN-D4": 10.59, "B2GP-PLYP-D3(BJ)": 10.61, "CCSD(T)": 10.58}, {"member": "e⁻ + LaCl2I → LaCl2⁺ + I + 2 e⁻ (X = I)", "note": "The spin–orbit shift, which is only rough for a transition metal's ions, is 0.31 eV for this value.", "ωB97M-V": 9.72, "PBE0-D3(BJ)": 9.77, "r²SCAN-D4": 9.75, "B2GP-PLYP-D3(BJ)": 9.87, "CCSD(T)": 9.75}, {"member": "e⁻ + LaCl2(NCO) → LaCl2⁺ + NCO + 2 e⁻ (X = NCO, isocyanato)", "ωB97M-V": 11.16, "PBE0-D3(BJ)": 11.09, "r²SCAN-D4": 11.01, "B2GP-PLYP-D3(BJ)": 11.26, "CCSD(T)": 11.21}, {"member": "e⁻ + LaCl2(NHMe) → LaCl2⁺ + NHMe + 2 e⁻ (X = NHMe, methylamido)", "ωB97M-V": 9.86, "PBE0-D3(BJ)": 9.73, "r²SCAN-D4": 9.62, "B2GP-PLYP-D3(BJ)": 9.84, "CCSD(T)": 9.92}, {"member": "e⁻ + LaCl2(NHtBu) → LaCl2⁺ + NHtBu + 2 e⁻ (X = NHtBu, tert-butylamido)", "note": "LaCl2(NHtBu) has 1 further La–C contact at a bonding distance (3.23 Å).", "ωB97M-V": 9.95, "PBE0-D3(BJ)": 9.81, "r²SCAN-D4": 9.7, "B2GP-PLYP-D3(BJ)": 9.97, "CCSD(T)": 10.02}, {"member": "e⁻ + LaCl2(NMe2) → LaCl2⁺ + NMe2 + 2 e⁻ (X = NMe2, dimethylamido)", "ωB97M-V": 9.63, "PBE0-D3(BJ)": 9.53, "r²SCAN-D4": 9.41, "B2GP-PLYP-D3(BJ)": 9.68, "CCSD(T)": 9.75}, {"member": "e⁻ + LaCl2(NEtMe) → LaCl2⁺ + NEtMe + 2 e⁻ (X = NEtMe, ethylmethylamido)", "ωB97M-V": 9.69, "PBE0-D3(BJ)": 9.59, "r²SCAN-D4": 9.47, "B2GP-PLYP-D3(BJ)": 9.75, "CCSD(T)": 9.82}, {"member": "e⁻ + LaCl2(NEt2) → LaCl2⁺ + NEt2 + 2 e⁻ (X = NEt2, diethylamido)", "ωB97M-V": 9.65, "PBE0-D3(BJ)": 9.54, "r²SCAN-D4": 9.42, "B2GP-PLYP-D3(BJ)": 9.73, "CCSD(T)": 9.78}, {"member": "e⁻ + LaCl2(NiPr2) → LaCl2⁺ + NiPr2 + 2 e⁻ (X = NiPr2, diisopropylamido)", "note": "LaCl2(NiPr2) has 2 further La–C contacts at a bonding distance (3.07 Å).", "ωB97M-V": 9.74, "PBE0-D3(BJ)": 9.59, "r²SCAN-D4": 9.46, "B2GP-PLYP-D3(BJ)": 9.83}, {"member": "e⁻ + LaCl2(OMe) → LaCl2⁺ + OCH3 + 2 e⁻ (X = OMe, methoxo)", "ωB97M-V": 10.89, "PBE0-D3(BJ)": 10.71, "r²SCAN-D4": 10.67, "B2GP-PLYP-D3(BJ)": 10.91, "CCSD(T)": 11.01}, {"member": "e⁻ + LaCl2(OEt) → LaCl2⁺ + OEt + 2 e⁻ (X = OEt, ethoxo)", "note": "OEt keeps 1 imaginary mode, of up to 64i cm⁻¹, which pushing the atoms that way didn't remove.", "ωB97M-V": 10.87, "PBE0-D3(BJ)": 10.7, "r²SCAN-D4": 10.65, "B2GP-PLYP-D3(BJ)": 10.91, "CCSD(T)": 11.02}, {"member": "e⁻ + LaCl2(OiPr) → LaCl2⁺ + OiPr + 2 e⁻ (X = OiPr, isopropoxo)", "ωB97M-V": 10.97, "PBE0-D3(BJ)": 10.8, "r²SCAN-D4": 10.75, "B2GP-PLYP-D3(BJ)": 11.01, "CCSD(T)": 11.11}, {"member": "e⁻ + LaCl2(OtBu) → LaCl2⁺ + OtBu + 2 e⁻ (X = OtBu, tert-butoxo)", "ωB97M-V": 11.02, "PBE0-D3(BJ)": 10.84, "r²SCAN-D4": 10.79, "B2GP-PLYP-D3(BJ)": 11.07, "CCSD(T)": 11.16}, {"member": "e⁻ + LaCl2(OSiMe3) → LaCl2⁺ + OSiMe3 + 2 e⁻ (X = OSiMe3, trimethylsiloxo)", "ωB97M-V": 11.67, "PBE0-D3(BJ)": 11.5, "r²SCAN-D4": 11.44, "B2GP-PLYP-D3(BJ)": 11.74, "CCSD(T)": 11.81}, {"member": "e⁻ + LaCl2(SH) → LaCl2⁺ + SH + 2 e⁻ (X = SH, sulfanyl)", "ωB97M-V": 9.91, "PBE0-D3(BJ)": 9.87, "r²SCAN-D4": 9.83, "B2GP-PLYP-D3(BJ)": 9.9, "CCSD(T)": 9.9}, {"member": "e⁻ + LaCl2(SMe) → LaCl2⁺ + SMe + 2 e⁻ (X = SMe, methanethiolato)", "note": "LaCl2(SMe) has 1 further La–H contact at a bonding distance (2.73 Å).", "ωB97M-V": 9.65, "PBE0-D3(BJ)": 9.6, "r²SCAN-D4": 9.55, "B2GP-PLYP-D3(BJ)": 9.68, "CCSD(T)": 9.68}], "agreement": {"margin": 0.05, "all methods": {"on_each_member's_sign": {"agree": 26, "disagree": 0}, "on_each_pair's_order": {"agree": 298, "disagree": 8, "too_close_to_tell": 19}}, "PBE0-D3(BJ) against ωB97M-V": {"on_each_member's_sign": {"agree": 26, "disagree": 0}, "on_each_pair's_order": {"agree": 307, "disagree": 0, "too_close_to_tell": 18}, "mean_difference": -0.109, "mean_absolute_difference_as_percent_of_the_mean_size": 1.2, "mean_absolute_difference_in_changes_between_members_as_percent_of_their_mean_size": 5.2}, "r²SCAN-D4 against ωB97M-V": {"on_each_member's_sign": {"agree": 26, "disagree": 0}, "on_each_pair's_order": {"agree": 306, "disagree": 2, "too_close_to_tell": 17}, "mean_difference": -0.183, "mean_absolute_difference_as_percent_of_the_mean_size": 1.9, "mean_absolute_difference_in_changes_between_members_as_percent_of_their_mean_size": 7.5}, "B2GP-PLYP-D3(BJ) against ωB97M-V": {"on_each_member's_sign": {"agree": 26, "disagree": 0}, "on_each_pair's_order": {"agree": 306, "disagree": 1, "too_close_to_tell": 18}, "mean_difference": 0.0123, "mean_absolute_difference_as_percent_of_the_mean_size": 0.6, "mean_absolute_difference_in_changes_between_members_as_percent_of_their_mean_size": 6.5}, "CCSD(T) against ωB97M-V": {"on_each_member's_sign": {"agree": 25, "disagree": 0}, "on_each_pair's_order": {"agree": 282, "disagree": 0, "too_close_to_tell": 18}, "mean_difference": 0.0552, "mean_absolute_difference_as_percent_of_the_mean_size": 0.7, "mean_absolute_difference_in_changes_between_members_as_percent_of_their_mean_size": 5.6}}}, {"quantity": "the threshold at 0 K of dissociative attachment, with the electron on what remains, in eV", "methods_and_checks": ["A threshold is the least energy that an electron has to bring for the parts at rest, with no barrier or resonance calculated, and a negative one means that the step gives out energy. Single points in PySCF, in a triple-zeta basis with diffuse functions (quadruple zeta for CCSD(T)), on ωB97X-D3(BJ) structures, with a shared spin–orbit shift and, unless the value is vertical, zero-point energy. A member may never have been made. Each ion has the lowest form that any start reached. Other isomers weren't searched for, and may lie lower. Thresholds of attachment aren't checked against measurements."], "members": [{"member": "e⁻ + LaHCl2 → LaCl2⁻ + H (X = H)", "ωB97M-V": 1.72, "PBE0-D3(BJ)": 1.65, "r²SCAN-D4": 1.6, "B2GP-PLYP-D3(BJ)": 1.46, "CCSD(T)": 1.45}, {"member": "e⁻ + LaMeCl2 → LaCl2⁻ + CH3 (X = Me)", "ωB97M-V": 1.59, "PBE0-D3(BJ)": 1.58, "r²SCAN-D4": 1.37, "B2GP-PLYP-D3(BJ)": 1.39, "CCSD(T)": 1.3}, {"member": "e⁻ + LaEtCl2 → LaCl2⁻ + C2H5 (X = Et)", "note": "LaEtCl2 has 1 further La–C contact at a bonding distance (2.87 Å) and 1 further La–H contact at a bonding distance (2.43 Å).", "ωB97M-V": 1.53, "PBE0-D3(BJ)": 1.52, "r²SCAN-D4": 1.31, "B2GP-PLYP-D3(BJ)": 1.39, "CCSD(T)": 1.28}, {"member": "e⁻ + La(tBu)Cl2 → LaCl2⁻ + tBu (X = tBu, tert-butyl)", "note": "La(tBu)Cl2 has 2 further La–C contacts at a bonding distance (2.92, 2.93 Å) and 2 further La–H contacts at a bonding distance (2.64 Å).", "ωB97M-V": 1.3, "PBE0-D3(BJ)": 1.27, "r²SCAN-D4": 1.07, "B2GP-PLYP-D3(BJ)": 1.26, "CCSD(T)": 1.14}, {"member": "e⁻ + La(vinyl)Cl2 → LaCl2⁻ + C2H3 (X = vinyl, vinyl)", "note": "La(vinyl)Cl2 has 1 further La–C contact at a bonding distance (2.80 Å) and 1 further La–H contact at a bonding distance (2.48 Å).", "ωB97M-V": 2.27, "PBE0-D3(BJ)": 2.2, "r²SCAN-D4": 2.01, "B2GP-PLYP-D3(BJ)": 2.14, "CCSD(T)": 1.99}, {"member": "e⁻ + LaPhCl2 → LaCl2⁻ + Ph (X = Ph)", "note": "LaPhCl2 has 1 further La–C contact at a bonding distance (2.85 Å) and 1 further La–H contact at a bonding distance (2.55 Å).", "ωB97M-V": 2.2, "PBE0-D3(BJ)": 2.14, "r²SCAN-D4": 1.94, "B2GP-PLYP-D3(BJ)": 2.16, "CCSD(T)": 1.99}, {"member": "e⁻ + La(SiH3)Cl2 → LaCl2⁻ + SiH3 (X = SiH3, silyl)", "ωB97M-V": 1.17, "PBE0-D3(BJ)": 1.2, "r²SCAN-D4": 1.0, "B2GP-PLYP-D3(BJ)": 1.05, "CCSD(T)": 0.91}, {"member": "e⁻ + La(SiMe3)Cl2 → LaCl2⁻ + SiMe3 (X = SiMe3, trimethylsilyl)", "note": "La(SiMe3)Cl2 has 1 further La–C contact at a bonding distance (2.73 Å) and 2 further La–H contacts at a bonding distance (2.71 Å).", "ωB97M-V": 1.18, "PBE0-D3(BJ)": 1.14, "r²SCAN-D4": 0.94, "B2GP-PLYP-D3(BJ)": 1.1, "CCSD(T)": 0.92}, {"member": "e⁻ + LaFCl2 → LaCl2⁻ + F (X = F)", "ωB97M-V": 5.6, "PBE0-D3(BJ)": 5.5, "r²SCAN-D4": 5.54, "B2GP-PLYP-D3(BJ)": 5.4, "CCSD(T)": 5.35}, {"member": "e⁻ + LaCl3 → LaCl2⁻ + Cl (X = Cl)", "ωB97M-V": 4.11, "PBE0-D3(BJ)": 4.11, "r²SCAN-D4": 4.07, "B2GP-PLYP-D3(BJ)": 3.97, "CCSD(T)": 3.81}, {"member": "e⁻ + LaCl2Br → LaCl2⁻ + Br (X = Br)", "ωB97M-V": 3.4, "PBE0-D3(BJ)": 3.51, "r²SCAN-D4": 3.47, "B2GP-PLYP-D3(BJ)": 3.39, "CCSD(T)": 3.19}, {"member": "e⁻ + LaCl2I → LaCl2⁻ + I (X = I)", "note": "The spin–orbit shift, which is only rough for a transition metal's ions, is 0.32 eV for this value.", "ωB97M-V": 2.58, "PBE0-D3(BJ)": 2.72, "r²SCAN-D4": 2.63, "B2GP-PLYP-D3(BJ)": 2.65, "CCSD(T)": 2.36}, {"member": "e⁻ + LaCl2(NCO) → LaCl2⁻ + NCO (X = NCO, isocyanato)", "ωB97M-V": 4.02, "PBE0-D3(BJ)": 4.04, "r²SCAN-D4": 3.89, "B2GP-PLYP-D3(BJ)": 4.04, "CCSD(T)": 3.81}, {"member": "e⁻ + LaCl2(NHMe) → LaCl2⁻ + NHMe (X = NHMe, methylamido)", "ωB97M-V": 2.72, "PBE0-D3(BJ)": 2.67, "r²SCAN-D4": 2.5, "B2GP-PLYP-D3(BJ)": 2.62, "CCSD(T)": 2.53}, {"member": "e⁻ + LaCl2(NHtBu) → LaCl2⁻ + NHtBu (X = NHtBu, tert-butylamido)", "note": "LaCl2(NHtBu) has 1 further La–C contact at a bonding distance (3.23 Å).", "ωB97M-V": 2.81, "PBE0-D3(BJ)": 2.76, "r²SCAN-D4": 2.58, "B2GP-PLYP-D3(BJ)": 2.75, "CCSD(T)": 2.63}, {"member": "e⁻ + LaCl2(NMe2) → LaCl2⁻ + NMe2 (X = NMe2, dimethylamido)", "ωB97M-V": 2.5, "PBE0-D3(BJ)": 2.48, "r²SCAN-D4": 2.29, "B2GP-PLYP-D3(BJ)": 2.46, "CCSD(T)": 2.35}, {"member": "e⁻ + LaCl2(NEtMe) → LaCl2⁻ + NEtMe (X = NEtMe, ethylmethylamido)", "ωB97M-V": 2.56, "PBE0-D3(BJ)": 2.53, "r²SCAN-D4": 2.35, "B2GP-PLYP-D3(BJ)": 2.53, "CCSD(T)": 2.43}, {"member": "e⁻ + LaCl2(NEt2) → LaCl2⁻ + NEt2 (X = NEt2, diethylamido)", "ωB97M-V": 2.51, "PBE0-D3(BJ)": 2.48, "r²SCAN-D4": 2.29, "B2GP-PLYP-D3(BJ)": 2.5, "CCSD(T)": 2.39}, {"member": "e⁻ + LaCl2(NiPr2) → LaCl2⁻ + NiPr2 (X = NiPr2, diisopropylamido)", "note": "LaCl2(NiPr2) has 2 further La–C contacts at a bonding distance (3.07 Å).", "ωB97M-V": 2.6, "PBE0-D3(BJ)": 2.54, "r²SCAN-D4": 2.33, "B2GP-PLYP-D3(BJ)": 2.61}, {"member": "e⁻ + LaCl2(OMe) → LaCl2⁻ + OCH3 (X = OMe, methoxo)", "ωB97M-V": 3.75, "PBE0-D3(BJ)": 3.65, "r²SCAN-D4": 3.55, "B2GP-PLYP-D3(BJ)": 3.69, "CCSD(T)": 3.62}, {"member": "e⁻ + LaCl2(OEt) → LaCl2⁻ + OEt (X = OEt, ethoxo)", "note": "OEt keeps 1 imaginary mode, of up to 64i cm⁻¹, which pushing the atoms that way didn't remove.", "ωB97M-V": 3.74, "PBE0-D3(BJ)": 3.64, "r²SCAN-D4": 3.53, "B2GP-PLYP-D3(BJ)": 3.69, "CCSD(T)": 3.63}, {"member": "e⁻ + LaCl2(OiPr) → LaCl2⁻ + OiPr (X = OiPr, isopropoxo)", "ωB97M-V": 3.83, "PBE0-D3(BJ)": 3.74, "r²SCAN-D4": 3.63, "B2GP-PLYP-D3(BJ)": 3.79, "CCSD(T)": 3.72}, {"member": "e⁻ + LaCl2(OtBu) → LaCl2⁻ + OtBu (X = OtBu, tert-butoxo)", "ωB97M-V": 3.88, "PBE0-D3(BJ)": 3.79, "r²SCAN-D4": 3.67, "B2GP-PLYP-D3(BJ)": 3.85, "CCSD(T)": 3.77}, {"member": "e⁻ + LaCl2(OSiMe3) → LaCl2⁻ + OSiMe3 (X = OSiMe3, trimethylsiloxo)", "ωB97M-V": 4.53, "PBE0-D3(BJ)": 4.44, "r²SCAN-D4": 4.32, "B2GP-PLYP-D3(BJ)": 4.52, "CCSD(T)": 4.42}, {"member": "e⁻ + LaCl2(SH) → LaCl2⁻ + SH (X = SH, sulfanyl)", "ωB97M-V": 2.77, "PBE0-D3(BJ)": 2.81, "r²SCAN-D4": 2.7, "B2GP-PLYP-D3(BJ)": 2.67, "CCSD(T)": 2.51}, {"member": "e⁻ + LaCl2(SMe) → LaCl2⁻ + SMe (X = SMe, methanethiolato)", "note": "LaCl2(SMe) has 1 further La–H contact at a bonding distance (2.73 Å).", "ωB97M-V": 2.51, "PBE0-D3(BJ)": 2.54, "r²SCAN-D4": 2.42, "B2GP-PLYP-D3(BJ)": 2.46, "CCSD(T)": 2.28}], "agreement": {"margin": 0.05, "all methods": {"on_each_member's_sign": {"agree": 26, "disagree": 0}, "on_each_pair's_order": {"agree": 297, "disagree": 8, "too_close_to_tell": 20}}, "PBE0-D3(BJ) against ωB97M-V": {"on_each_member's_sign": {"agree": 26, "disagree": 0}, "on_each_pair's_order": {"agree": 308, "disagree": 0, "too_close_to_tell": 17}, "mean_difference": -0.0281, "mean_absolute_difference_as_percent_of_the_mean_size": 2.0, "mean_absolute_difference_in_changes_between_members_as_percent_of_their_mean_size": 5.4}, "r²SCAN-D4 against ωB97M-V": {"on_each_member's_sign": {"agree": 26, "disagree": 0}, "on_each_pair's_order": {"agree": 307, "disagree": 2, "too_close_to_tell": 16}, "mean_difference": -0.168, "mean_absolute_difference_as_percent_of_the_mean_size": 6.3, "mean_absolute_difference_in_changes_between_members_as_percent_of_their_mean_size": 7.6}, "B2GP-PLYP-D3(BJ) against ωB97M-V": {"on_each_member's_sign": {"agree": 26, "disagree": 0}, "on_each_pair's_order": {"agree": 306, "disagree": 1, "too_close_to_tell": 18}, "mean_difference": -0.0708, "mean_absolute_difference_as_percent_of_the_mean_size": 2.8, "mean_absolute_difference_in_changes_between_members_as_percent_of_their_mean_size": 6.6}, "CCSD(T) against ωB97M-V": {"on_each_member's_sign": {"agree": 25, "disagree": 0}, "on_each_pair's_order": {"agree": 282, "disagree": 0, "too_close_to_tell": 18}, "mean_difference": -0.2, "mean_absolute_difference_as_percent_of_the_mean_size": 7.1, "mean_absolute_difference_in_changes_between_members_as_percent_of_their_mean_size": 5.8}}}]}